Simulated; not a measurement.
{"property": "hyperfine couplings of a paramagnetic defect, as ESR and ENDOR would see them", "host": "wurtzite AlN", "formula": "AlN", "defect": "Hf on a site of Al next to Hf on a site of Al", "symbol": "Hf_Al–Hf_Al", "charge": 0, "spin_S": "1", "method": "Every coupling is calculated by DFT, and not measured, in the plane-wave PAW program VASP 6.6.1 (a patched build), with the tensors as in Szász, Hornos, Marsman and Gali (Phys. Rev. B 88, 075202). Each is under its method's name: the screened hybrid HSE06; DD-PBE0, an unscreened hybrid with a share of 1/ε∞ = 0.236 of exact exchange (with ε∞ from r²SCAN in our DFT code); the meta-GGA r²SCAN; or the GGA PBEsol. With less exact exchange a trapped carrier tends to spread further. The cell has 160 sites, on r²SCAN's lattice from our DFT code, with the Γ point alone, a cutoff of 400 eV and the PAW files Al_GW, Hf_sv and N. The starting structure and the spin came from an earlier search over sites, shapes and spins, in r²SCAN and HSE06 in our DFT code. HSE06 relaxed it at that spin, aiming at forces under 0.05 eV/Å. Each method was then made self-consistent at that one structure and spin, from HSE06's orbitals. To show the one k-point's error, which is probably smaller in the hybrids, PBEsol was also run on a 2×2×2 Monkhorst–Pack mesh. The contact term includes VASP's perturbative term for the core's polarisation at N, which VASP finds with a GGA's potential in every method. It leaves out the frozen core's polarisation at Al and Hf. No quadrupole coupling is given for Hf, as the field gradient there depends too much on the PAW file or on spin–orbit coupling. No zero-field splitting is given, since this method can't give one for spins on heavier atoms or on separate anions. The calculation is scalar-relativistic, with no spin–orbit coupling, and so has no g shift and no orbital term. It has no vibrations either. Nuclear spins, moments and abundances are from EasySpin's table, after Stone (IAEA INDC(NDS)-0658 and 0650).", "lab_check": "Couplings of a host's own d metal, or of a guest like it, with spin in its d shell are hardly checked, and may be as poor as those of other transition metals. For transition-metal guests' own nuclei, the method missed its check against 28 measured couplings: HSE06's median error in a coupling's size was 39%, with 8 within 30%. DD-PBE0's was 39%, r²SCAN's 51% and PBEsol's 48%. Even the 16 d³ and d⁵ ions of V to Fe, which have little orbital moment, were all too small in size in HSE06, by 30 to 57%. The 5 d⁷ and d⁸ ions of Co, Ni and Cu, whose orbital term is left out, were all too large, by 15 to 216%. For nuclei other than transition-metal guests' own, the method passed its check against 73 measured couplings of 45 centres: HSE06's median error in a coupling's size was 7%, with 65 within 30%. DD-PBE0's was 7%, r²SCAN's 10% and PBEsol's 19%. HSE06's median error in 16 measured quadrupole couplings' sizes was 8%, and 58 of 71 centres had the point group of their source's model. Signs weren't checked, and many of the measured values were read from abstracts or from others' tables. Another 8 measured centres have no finished calculation.", "known_error": "In tests in HSE06 on a few centres, the largest coupling of the atom with the most spin changed by up to 7% in a cell twice as large (5 centres, in SiC, AlN, Si₃N₄ and HfO₂), by up to 3% with a higher cutoff and finer grids (9 centres), and by under 1% when relaxed further (10). In the first two of those tests, weaker couplings changed by up to 11% and 6%. All of those were at the Γ point. For five more centres in smaller cells of InGaZnO₄, In₂O₃ and ZnO, three of them at a mean-value point, the higher cutoff and finer grids changed none by over 4%. In narrower gaps the spin reaches further, and the errors are larger: for Se⁺ in Si, in PBEsol, 512 sites on a mesh changed the nearest Si's coupling by about 20%, and a weaker one by over a factor of two. Each PAW file was tested on a few small radicals or free ions, against all-electron X2C in PySCF in the same functional, with the coupling's operator by our own code. Each isotope below has VASP's error in a for the worst test with s-like spin, and for the worst with pure p or d spin, whose a comes from polarisation alone, where there was such a test. Those errors are percentages of the all-electron HSE06 value, and a positive one lies on the side away from zero. With p or d spin, much of r²SCAN's and PBEsol's difference from HSE06 in a is this error in the core's treatment, so b and the atoms' spins compare the functionals more fairly. The field gradients weren't tested in that way. Quadrupole couplings of B, Zn, Ga, Ge and In may be somewhat off. Searching 61 defects again, with three times the random moves, found a lower state at 7 of their 183 stable charges (4%).", "definitions": "Couplings are for H = S·A·I, with the state's whole spin S, and include the sign of the isotope's magnetic moment. The isotropic part a is the contact term. The axial part b is half of the dipolar principal value of largest size, so an axial tensor has a + 2b along its axis and a − b across it. At g = 2, 28.0 MHz splits a line by 1 mT. Vzz is the electric field gradient's principal value of largest size, and η is |Vxx − Vyy|/|Vzz|. In the methods other than HSE06, b and Vzz are from the principal values whose axes lie nearest to HSE06's. An atom's spin is the net spin, in electrons, of all the space that is nearer to it than to any other atom, so a vacancy's is shared among its neighbours. The parts by angular momentum are those within its PAW sphere, which misses much of a diffuse orbital and can take in some of a neighbour's. Places are in Å from the defect's middle. They and the axes are in the Cartesian frame of the primitive cell below. A small v is a vacancy.", "notes": ["Another state, with S = 0, was relaxed too, and in HSE06 lies 0.01 eV above this one, which is too close to tell which is the ground state.", "Spin lies in the d shell of Hf. Except in high-spin d⁵ and octahedral d³, the missing orbital term can change its couplings by up to a factor of three, or even their sign.", "The quadrupole coupling of Al may be somewhat too small, through its PAW file."], "structure_in_HSE06": {"in_words": "One Hf lies on a 4-fold site of Al, with 5 N at 2.05 to 2.90 Å. One Hf lies on a 4-fold site of Al, with 5 N at 2.05 to 2.91 Å. Those two atoms are 2.89 Å apart.", "atoms_as_element_x_y_z_spin": ["Hf -0.72 -1.25 0.00 0.55", "Hf 0.72 1.25 0.00 0.55", "N 2.51 0.41 -0.54 0.06", "N 0.90 -2.39 -0.54 0.06", "N -1.15 0.67 -0.63 0.12", "N 0.74 1.40 2.11 0.05", "N -0.84 -1.34 2.11 0.05", "N -2.52 -2.26 -0.51 0.05", "N 0.70 3.32 -0.51 0.05"]}, "spin_on_all_atoms_by_element": {"HSE06": {"Al": 0.34, "Hf": 1.1, "N": 0.55}, "DD-PBE0": {"Al": 0.35, "Hf": 1.1, "N": 0.55}, "r²SCAN": {"Al": 0.34, "Hf": 1.09, "N": 0.58}, "PBEsol": {"Al": 0.38, "Hf": 1.03, "N": 0.59}, "PBEsol on the mesh": {"Al": 0.37, "Hf": 1.04, "N": 0.58}}, "isotopes": {"¹⁷⁷Hf": {"I": "7/2", "γ/2π_MHz/T": 1.728, "Q_barn": 3.37, "natural_abundance_percent": 18.6, "tests_on_radicals": {"with pure d spin": "none", "with s-like spin": {"all_electron_a_in_HSE06_MHz": 511, "VASP's_error_percent": {"HSE06": 10, "r²SCAN": 10, "PBEsol": 12}}, "VASP's_error_in_b_in_HSE06_percent": -7}}, "²⁷Al": {"I": "5/2", "γ/2π_MHz/T": 11.103, "Q_barn": 0.1466, "natural_abundance_percent": 100.0, "tests_on_radicals": {"with s-like spin": {"all_electron_a_in_HSE06_MHz": 640, "VASP's_error_percent": {"HSE06": -1, "r²SCAN": -5, "PBEsol": 0}}, "with pure p spin": {"all_electron_a_in_HSE06_MHz": -118, "VASP's_error_percent": {"HSE06": 4, "r²SCAN": 11, "PBEsol": -4}}, "VASP's_error_in_b_in_HSE06_percent": 0}}, "¹⁴N": {"I": "1", "γ/2π_MHz/T": 3.078, "Q_barn": 0.02044, "natural_abundance_percent": 99.632, "tests_on_radicals": {"with s-like spin": {"all_electron_a_in_HSE06_MHz": 127, "VASP's_error_percent": {"HSE06": 2, "r²SCAN": 13, "PBEsol": 5}}, "with pure p spin": {"all_electron_a_in_HSE06_MHz": 26.2, "VASP's_error_percent": {"HSE06": 6, "r²SCAN": 67, "PBEsol": 22}}, "VASP's_error_in_b_in_HSE06_percent": 3}}}, "about_the_shells": "No symmetry was imposed on the runs. The approximate point group has those of the crystal's operations that keep the nearby atoms within 0.07 Å (0.2 Å in a flexible network, if its bonds match), and the main spins and their couplings within 15%, in HSE06 or on a mesh if one was run. Spins and tensors are averaged over it, since the supercell and its k-point often have less symmetry than the defect. Where they split like nuclei by more than that, the group found is too low. A shell is the nuclei of one element that lie about as far from the defect's middle and whose principal values match within about 5% of the largest, by symmetry or by chance. Its values are their mean, and its place, neighbours and axis are those of one of them. Only the defect's own atoms, those with the most spin and the most strongly coupled are given, and none that lies nearly as close to the defect's image in the next cell. The values are for one frozen structure, whose spin can be gathered on fewer atoms than ESR finds. A real centre that hops or tunnels between like distortions shows their average, and one on another of the host's sites may differ.", "approximate_point_group": "Cs", "shells": [{"nucleus": "¹⁷⁷Hf", "count": 2, "role": "the defect's own and the one with the most spin in HSE06", "place_Å": "-0.72 -1.25 0.00", "neighbours": "5 N at 2.05 to 2.90 Å", "spin_on_each_atom": {"HSE06": 0.552, "DD-PBE0": 0.549, "r²SCAN": 0.543, "PBEsol": 0.516, "PBEsol on the mesh": 0.521}, "spin_in_its_sphere_in_HSE06": {"s": 0.005, "p": 0.018, "d": 0.344}, "isotropic_a_MHz": {"HSE06": 58.8, "DD-PBE0": 59.1, "r²SCAN": 60.3, "PBEsol": 57.4, "PBEsol on the mesh": 54.3}, "axial_b_MHz": {"HSE06": 14.3, "DD-PBE0": 14.4, "r²SCAN": 14.0, "PBEsol": 13.9, "PBEsol on the mesh": 14.3}, "principal_values_in_HSE06_MHz": [87.3, 46.2, 42.7], "axis_of_b_in_HSE06": "0.85 0.52 0.14"}, {"nucleus": "²⁷Al", "count": 1, "place_Å": "-2.55 1.48 0.14", "from_the_nearest_atom_with_the_most_spin_Å": 3.28, "neighbours": "4 N at 1.80 to 1.90 Å", "spin_on_each_atom": {"HSE06": 0.02, "DD-PBE0": 0.02, "r²SCAN": 0.02, "PBEsol": 0.021, "PBEsol on the mesh": 0.021}, "spin_in_its_sphere_in_HSE06": {"s": 0.008, "p": 0.01, "d": 0.003}, "isotropic_a_MHz": {"HSE06": 35.9, "DD-PBE0": 36.2, "r²SCAN": 36.9, "PBEsol": 37.2, "PBEsol on the mesh": 34.2}, "axial_b_MHz": {"HSE06": 2.03, "DD-PBE0": 2.04, "r²SCAN": 2.06, "PBEsol": 1.93, "PBEsol on the mesh": 2.03}, "principal_values_in_HSE06_MHz": [39.9, 34.1, 33.6], "axis_of_b_in_HSE06": "0.79 -0.46 -0.40", "quadrupole_coupling_eQVzz/h_MHz": {"HSE06": 3.48, "DD-PBE0": 3.48, "r²SCAN": 3.38, "PBEsol": 3.37, "PBEsol on the mesh": 3.41}, "η_in_HSE06": 0.4}, {"nucleus": "²⁷Al", "count": 2, "place_Å": "3.91 1.39 0.13", "from_the_nearest_atom_with_the_most_spin_Å": 3.19, "neighbours": "4 N at 1.84 to 1.90 Å", "spin_on_each_atom": {"HSE06": 0.012, "DD-PBE0": 0.012, "r²SCAN": 0.013, "PBEsol": 0.013, "PBEsol on the mesh": 0.013}, "spin_in_its_sphere_in_HSE06": {"s": 0.005, "p": 0.005, "d": 0.001}, "isotropic_a_MHz": {"HSE06": 22.0, "DD-PBE0": 22.2, "r²SCAN": 23.2, "PBEsol": 24.2, "PBEsol on the mesh": 20.8}, "axial_b_MHz": {"HSE06": 1.3, "DD-PBE0": 1.31, "r²SCAN": 1.34, "PBEsol": 1.25, "PBEsol on the mesh": 1.34}, "principal_values_in_HSE06_MHz": [24.6, 20.7, 20.6], "axis_of_b_in_HSE06": "0.81 0.45 0.37", "quadrupole_coupling_eQVzz/h_MHz": {"HSE06": 2.86, "DD-PBE0": 2.87, "r²SCAN": 2.8, "PBEsol": 2.77, "PBEsol on the mesh": 2.77}, "η_in_HSE06": 0.61}, {"nucleus": "²⁷Al", "count": 2, "place_Å": "0.71 3.20 2.63", "from_the_nearest_atom_with_the_most_spin_Å": 3.27, "neighbours": "4 N at 1.88 to 1.89 Å", "spin_on_each_atom": {"HSE06": 0.008, "DD-PBE0": 0.008, "r²SCAN": 0.009, "PBEsol": 0.009, "PBEsol on the mesh": 0.009}, "spin_in_its_sphere_in_HSE06": {"s": 0.002, "p": 0.003, "d": 0.001}, "isotropic_a_MHz": {"HSE06": 10.4, "DD-PBE0": 10.5, "r²SCAN": 11.0, "PBEsol": 11.2, "PBEsol on the mesh": 9.98}, "axial_b_MHz": {"HSE06": 0.76, "DD-PBE0": 0.77, "r²SCAN": 0.8, "PBEsol": 0.73, "PBEsol on the mesh": 0.75}, "principal_values_in_HSE06_MHz": [11.9, 9.78, 9.52], "axis_of_b_in_HSE06": "-0.17 0.98 0.13", "quadrupole_coupling_eQVzz/h_MHz": {"HSE06": 1.67, "DD-PBE0": 1.67, "r²SCAN": 1.63, "PBEsol": 1.62, "PBEsol on the mesh": 1.6}, "η_in_HSE06": 0.44}, {"nucleus": "²⁷Al", "count": 1, "place_Å": "-0.90 0.52 -2.46", "from_the_nearest_atom_with_the_most_spin_Å": 3.03, "neighbours": "4 N at 1.85 to 1.90 Å", "spin_on_each_atom": {"HSE06": 0.041, "DD-PBE0": 0.042, "r²SCAN": 0.039, "PBEsol": 0.04, "PBEsol on the mesh": 0.04}, "spin_in_its_sphere_in_HSE06": {"s": 0.002, "p": 0.002, "d": 0.006}, "isotropic_a_MHz": {"HSE06": 7.35, "DD-PBE0": 7.44, "r²SCAN": 7.08, "PBEsol": 9.38, "PBEsol on the mesh": 8.12}, "axial_b_MHz": {"HSE06": -0.52, "DD-PBE0": -0.52, "r²SCAN": -0.49, "PBEsol": -0.53, "PBEsol on the mesh": -0.53}, "principal_values_in_HSE06_MHz": [8.2, 7.52, 6.31], "axis_of_b_in_HSE06": "0.50 0.87 0.00", "quadrupole_coupling_eQVzz/h_MHz": {"HSE06": -3.44, "DD-PBE0": -3.45, "r²SCAN": -3.33, "PBEsol": -3.45, "PBEsol on the mesh": -3.33}, "η_in_HSE06": 0.51}, {"nucleus": "²⁷Al", "count": 1, "place_Å": "2.32 -1.34 0.12", "from_the_nearest_atom_with_the_most_spin_Å": 3.04, "neighbours": "4 N at 1.88 to 1.91 Å", "spin_on_each_atom": {"HSE06": 0.086, "DD-PBE0": 0.086, "r²SCAN": 0.082, "PBEsol": 0.085, "PBEsol on the mesh": 0.086}, "spin_in_its_sphere_in_HSE06": {"s": 0.001, "p": 0.006, "d": 0.009}, "isotropic_a_MHz": {"PBEsol": 8.9, "PBEsol on the mesh": 6.12}, "axial_b_MHz": {"HSE06": 2.23, "DD-PBE0": 2.25, "r²SCAN": 2.16, "PBEsol": 2.28, "PBEsol on the mesh": 2.47}, "principal_values_in_HSE06_MHz": [6.92, 0.45, -0.01], "axis_of_b_in_HSE06": "0.86 -0.50 -0.12", "quadrupole_coupling_eQVzz/h_MHz": {"HSE06": 2.95, "DD-PBE0": 2.96, "r²SCAN": 2.95, "PBEsol": 2.89, "PBEsol on the mesh": 2.96}, "η_in_HSE06": 0.19}, {"nucleus": "¹⁴N", "count": 2, "place_Å": "0.90 -2.39 -0.54", "from_the_nearest_atom_with_the_most_spin_Å": 2.05, "neighbours": "3 Al at 1.84 to 1.88 Å and 1 Hf at 2.05 Å", "spin_on_each_atom": {"HSE06": 0.065, "DD-PBE0": 0.065, "r²SCAN": 0.067, "PBEsol": 0.063, "PBEsol on the mesh": 0.063}, "spin_in_its_sphere_in_HSE06": {"s": 0.003, "p": 0.017}, "isotropic_a_MHz": {"HSE06": 4.52, "DD-PBE0": 4.58, "r²SCAN": 6.02, "PBEsol": 4.62, "PBEsol on the mesh": 3.64}, "core's_part_of_a_in_HSE06_MHz": -0.6, "axial_b_MHz": {"HSE06": 0.98, "DD-PBE0": 0.98, "r²SCAN": 1.07, "PBEsol": 0.92, "PBEsol on the mesh": 0.94}, "principal_values_in_HSE06_MHz": [6.49, 3.61, 3.47], "axis_of_b_in_HSE06": "0.31 0.92 -0.23", "quadrupole_coupling_eQVzz/h_MHz": {"HSE06": -1.08, "DD-PBE0": -1.08, "r²SCAN": -1.05, "PBEsol": -1.05, "PBEsol on the mesh": -1.05}, "η_in_HSE06": 0.59}, {"nucleus": "¹⁴N", "count": 1, "place_Å": "-1.15 0.67 -0.63", "from_the_nearest_atom_with_the_most_spin_Å": 2.06, "neighbours": "2 Al at 1.80 to 1.85 Å and 2 Hf at 2.06 Å", "spin_on_each_atom": {"HSE06": 0.12, "DD-PBE0": 0.121, "r²SCAN": 0.122, "PBEsol": 0.12, "PBEsol on the mesh": 0.123}, "spin_in_its_sphere_in_HSE06": {"s": 0.001, "p": 0.035}, "isotropic_a_MHz": {"HSE06": 0.54, "DD-PBE0": 0.54, "r²SCAN": 3.1, "PBEsol": 0.23, "PBEsol on the mesh": -0.18}, "core's_part_of_a_in_HSE06_MHz": -1.48, "axial_b_MHz": {"HSE06": 1.13, "DD-PBE0": 1.14, "r²SCAN": 1.2, "PBEsol": 1.06, "PBEsol on the mesh": 1.13}, "principal_values_in_HSE06_MHz": [2.8, -1.69, 0.5], "quadrupole_coupling_eQVzz/h_MHz": {"HSE06": 0.56, "DD-PBE0": 0.56, "r²SCAN": 0.54, "PBEsol": 0.56, "PBEsol on the mesh": 0.58}, "η_in_HSE06": 0.37}], "agreement_between_methods": {"about": "Each is against HSE06. The overlap is 1 − Σ|s − s′|/Σ(|s| + |s′|) over all atoms, and is 1 where their spins are the same. The counts and the mean are over the shells above that have a principal value of 5 MHz or more in HSE06, and the mean is of the changes' sizes, in the principal value whose axis lies nearest to that of HSE06's largest. DD-PBE0 has nearly HSE06's share of exact exchange in this host, so their agreement is little test.", "DD-PBE0": {"overlap_of_the_atoms'_spins": 1.0, "shells_with_the_same_sign_of_a": "7 of 7", "same_strongest_shell": true, "mean_change_in_the_largest_principal_value_percent": 1}, "r²SCAN": {"overlap_of_the_atoms'_spins": 0.98, "shells_with_the_same_sign_of_a": "7 of 7", "same_strongest_shell": true, "mean_change_in_the_largest_principal_value_percent": 7}, "PBEsol": {"overlap_of_the_atoms'_spins": 0.96, "shells_with_the_same_sign_of_a": "7 of 7", "same_strongest_shell": true, "mean_change_in_the_largest_principal_value_percent": 20}}, "host_crystal": {"space_group": "P6_3mc", "primitive_cell_Å": ["3.1071 0.0000 0.0000", "-1.5536 2.6908 0.0000", "0.0000 0.0000 4.9789"], "supercell_matrix": [[-4, 0, 0], [1, -2, 2], [2, 5, 0]], "nearest_image_Å": 12.4}, "run_times": ["a rough start in PBEsol or PBEsol+U, an HSE06 relaxation, and the couplings in HSE06 and then in the three other methods, and in PBEsol on a mesh, in VASP (160 atoms): 3,333 s on 16 vCPUs (AMD EPYC).", "a rough start in PBEsol or PBEsol+U and an HSE06 relaxation of the other state, in VASP (160 atoms): 1,869 s on 16 vCPUs (AMD EPYC)."]}